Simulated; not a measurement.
{"formula": "Dy3AlC", "space_group": "Pm-3m", "property": "Seebeck coefficient against doping and temperature", "of": {"carriers": "electrons"}, "method": {"name": "Boltzmann equation at a constant relaxation time, on r²SCAN's bands with spin–orbit coupling", "program": "VASP 6.6.1 and BoltzTraP2 26.3.1", "known_error": "In our tests on six undoped semimetals at 300 K, it had the wrong sign in four, and missed the measured coefficients by 9 to 177 μV/K. In later tests with our DFT code on ScAs and WSi₂, whose bands overlap by over 1 eV, it had the right signs, and missed their small coefficients by up to 7 μV/K. Our only test on a doped crystal whose bands overlap by over 0.1 eV in r²SCAN was Cu₃SbSe₄, which is really a semiconductor, and there it missed measured coefficients by up to 340 μV/K."}, "notes": ["The bands are VASP's, with its own PAW files, since our DFT code can't give spin–orbit coupling with the PAW files that we made to hold 4f in the core. So their gap without the coupling can differ from the ground state's.", "BoltzTraP2 interpolated the bands from 142 k-points that symmetry leaves distinct, and misses further points near the edges by about 1 meV.", "Each mass is that of one parabolic band with as many electrons and the same conductivity or Seebeck coefficient. Those are of the electrons alone, and count the undoped crystal's own among them.", "While one sign of carrier conducts, the coefficient depends on how the relaxation time changes with energy, and not on its length. The second set of values has scattering in proportion to the density of states, which in doped crystals missed measurements by more, nearly always falling short, and sometimes had the wrong sign. Among undoped semimetals it had the measured sign in CoSi, NbP, NbAs, TaAs and ScAs, but on r²SCAN's bands not in Fe₂VAl.", "Doping only moves the Fermi level in the static crystal's bands, which is crude at 10²¹ per cm³. Phonon drag and polarons are left out, and whether the crystal can be so doped or so heated isn't calculated.", "The remaining notes are on the crystal's structure and ground state.", "Dy is calculated as trivalent, with its 4f electrons held in the core, so their moment and levels are left out. Its PAW file is pslibrary's, regenerated with an added f projector that was set by agreement with VASP."], "caution": "Some of these results are doubtful; see the notes after them.", "values": {"net_doping_per_cm3": [1e+18, 1e+19, 1e+20, 1e+21], "seebeck_coefficient_microvolt_per_K": {"300 K": [-30, -33, -59, -41], "600 K": [-21, -23, -43, -74], "900 K": [-18, -19, -32, -86]}, "seebeck_coefficient_with_scattering_by_density_of_states_microvolt_per_K": {"300 K": [-16, -17, -27, -31], "600 K": [-25, -26, -36, -53], "900 K": [-45, -46, -50, -63]}, "conductivity_over_relaxation_time_1e18_per_ohm_m_s": {"300 K": [10, 10, 11, 37], "600 K": [16, 16, 17, 37], "900 K": [24, 24, 25, 39]}, "undoped_seebeck_coefficient_microvolt_per_K": {"300 K": -30, "600 K": -21, "900 K": -18}, "undoped_seebeck_coefficient_with_scattering_by_density_of_states_microvolt_per_K": {"300 K": -16, "600 K": -25, "900 K": -45}, "undoped_conductivity_over_relaxation_time_1e18_per_ohm_m_s": {"300 K": 10, "600 K": 16, "900 K": 24}, "undoped_carriers_of_each_sign_per_cm3": {"300 K": 9.5e+19, "600 K": 2e+20, "900 K": 3.7e+20}, "fermi_level_above_the_conduction_band_bottom_eV": {"300 K": [0.1, 0.1, 0.12, 0.26], "600 K": [0.1, 0.1, 0.12, 0.26], "900 K": [0.11, 0.11, 0.12, 0.25]}, "conductivity_mass_in_electron_masses": {"300 K": [0.38, 0.38, 0.44, 0.76], "600 K": [0.57, 0.57, 0.59, 0.78], "900 K": [0.69, 0.69, 0.71, 0.81]}, "seebeck_mass_in_electron_masses": {"300 K": [0.97, 0.99, 1.1, 1.4], "600 K": [1.3, 1.3, 1.3, 1.4], "900 K": [1.4, 1.4, 1.4, 1.4]}, "highest_power_factor_over_relaxation_time_1e10_W_per_m_K2_s": {"300 K": 9.2, "600 K": 20, "900 K": 29}, "doping_at_that_power_factor_per_cm3": {"300 K": 4e+20, "600 K": 1e+21, "900 K": 1e+21}, "seebeck_coefficient_at_that_power_factor_microvolt_per_K": {"300 K": -69, "600 K": -75, "900 K": -86}, "overlap_of_these_bands_eV": 0.13}, "structure": {"cell": {"a": 4.871}, "sites": [["Dy", "3c", 0, 0.5, 0.5], ["Al", "1a", 0, 0, 0], ["C", "1b", 0.5, 0.5, 0.5]], "relaxed_in": "r²SCAN", "starting_structure": "a calculated one from the Materials Project"}, "ground_state": {"method": "r²SCAN", "program": "our DFT code", "energy_above_hull_meV_per_atom": 0, "magnetic_order_without_4f_moments": "none"}, "notes_on_the_results": {"notes": ["The undoped crystal's own electrons and holes change the coefficient by 10 μV/K or more up to 10²⁰ per cm³ at 300 K, up to 10²⁰ at 600 K and up to 10²¹ at 900 K, and the second set's often at heavier doping and lower temperature too. Those values hang on the overlap, and on giving electrons and holes the same relaxation time. r²SCAN can close a real gap. In our DFT code and without spin–orbit coupling, HSE06 gives these bands no gap.", "The bands have an overlap of 0.13 eV, against an overlap of 0.14 eV without spin–orbit coupling. A narrow gap or an overlap can change much with the method, and these results with it. The 4f electrons of Dy are held in the core. That leaves out their moments, which would scatter the carriers, and their levels, which may lie in the gap and trap them.", "Within 0.3 eV of their bottom, the conduction bands have minima at a point near k = (0.22, 0, 0) (6 valleys) and at Γ (one valley, shared by 2 bands, 0.13 eV higher). Here k is in the reciprocal axes of the conventional cell. Valleys with a barrier of under 15 meV between them count as one.", "If the real crystal has a gap, even HSE06 may leave it too narrow or closed, since the structure was relaxed without one, which can move the bonds that set it.", "The undoped values hang on the overlap, and the coefficient above all on the assumption that electrons and holes have the same relaxation time.", "The highest power factor is sought among the dopings of 10¹⁷ to 10²¹ per cm³ that give the coefficient the carriers' own sign, and leave the Fermi level within 0.5 eV of the overlap. At 900 K it is still rising at one of those limits. At 300, 600 and 900 K its coefficient is under 100 μV/K in size, so the carriers' own conduction of heat would leave a poor thermoelectric.", "The remaining notes are on the crystal's structure and ground state.", "The ground state's bands, in r²SCAN, touch or overlap only slightly, and that functional can close a real gap."]}, "run_times": {"this_property": ["VASP, r²SCAN single point, 2 runs (5 atoms): 34 s (54 k-points, light settings) and 58 s (500 k-points) on 4 vCPUs (AMD EPYC).", "VASP, r²SCAN single point with band energies (5 atoms, 500 k-points, bands at 234 k-points): 4.9 min on 4 vCPUs (AMD EPYC).", "VASP, r²SCAN+SOC single point with band energies, 4 runs (5 atoms, 500 k-points): from 3.5 min (bands at 19 k-points) to 5.3 min (bands at 64 k-points) on 16 vCPUs, summing to 17 min.", "BoltzTraP2, band interpolation and Boltzmann transport (5 atoms, 8 bands, 142 irreducible k-points): 10 s on 4 vCPUs (AMD EPYC).", "BoltzTraP2, band interpolation and search for valleys (5 atoms, 8 bands, 142 irreducible k-points): 9 s on 4 vCPUs (AMD EPYC).", "Together these used 5.0 vCPU-hours."]}}